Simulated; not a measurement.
{"formula": "CsMo6Se7", "space_group": "R-3", "property": "orbital make-up of the electronic states", "method": {"name": "r²SCAN, with Löwdin's projections of the states", "program": "our DFT code", "known_error": "In our tests on 61 crystals, our DFT code and VASP agreed within 0.05 eV on a centre and 1 point on a share nine times in ten, but another choice of orbitals often changes a share by 10 to 60% of itself, and typically moves a centre by 0.1 eV, or by 0.3 for an early metal's d and 0.7 for a metal's p."}, "notes": ["Our DFT code projects the states on free atoms' orbitals, made orthogonal by Löwdin's method, and our own script averages over energy, so counts and shares are approximate.", "A shell's centre is the mean energy of the middle 80% of its filled states, over all its element's atoms, and its marks are the means around their 10% and 90% points. Its count includes its share of the bonds, so a formally empty shell has one too.", "Energies are from the Fermi level, and states are counted down to −17 eV. A shell may have gaps between its marks, so its centre is a mean and needn't be a level. Weight in a distant band can pull a mark far out, and the centre too.", "Densities of states are of both spins, and are converged to about 5%, except beside narrow peaks and in dips. Those at the Fermi level are averaged over about 0.1 eV, so beside a steep edge they take in its tail.", "The empty d shell of Cs isn't projected on, though those of Ca, Sr and Ba are. So the other atoms' figures take in part of that weight, and can read up to about a fifth higher than they would beside one of those three.", "The rest of the states lies in shells that aren't named, such as most elements' outer s, or in no orbital, as between the atoms. Most metals' empty p shells aren't projected on, so their neighbours' counts and shares take in part of that weight.", "These states are calculated without spin–orbit coupling, which would split Cs 5p and Se 4p."], "structure": {"cell": {"a": 9.833, "c": 24.632}, "sites": [["Cs", "6c", 0, 0, 0.1256], ["Mo", "18f", 0.0139, 0.1626, 0.5446], ["Mo", "18f", 0.0184, 0.1619, 0.3618], ["Se", "6c", 0, 0, 0.2795], ["Se", "18f", 0.0102, 0.3772, 0.2973], ["Se", "18f", 0.0145, 0.3771, 0.1192]], "relaxed_in": "r²SCAN", "starting_structure": "a calculated one from the Materials Project"}, "values": {"filled_shells": {"Cs 5p": {"electrons_per_atom": 6.0, "centre_eV": -8.7, "lower_mark_eV": -8.7, "upper_mark_eV": -8.6}, "Mo 4d": {"electrons_per_atom": 5.1, "centre_eV": -2.44, "lower_mark_eV": -5.6, "upper_mark_eV": -0.6}, "Se 4p": {"electrons_per_atom": 4.5, "centre_eV": -3.15, "lower_mark_eV": -5.0, "upper_mark_eV": -1.0}}, "states_at_the_fermi_level_per_eV_per_atom": 0.38, "mean_states_per_eV_per_atom_in_ranges_from_the_fermi_level": {"−1.5 to 0 eV": 0.83, "−0.3 to 0 eV": 0.27, "0 to 0.3 eV": 0.35, "0 to 1.5 eV": 0.14}, "shares_at_the_fermi_level_percent": {"Mo 4d": 60, "Se 4p": 37, "the rest": 3}, "states_at_the_fermi_level_per_eV_per_atom_of_its_element": {"Mo 4d": 0.53, "Se 4p": 0.28}}, "ground_state": {"method": "r²SCAN", "program": "our DFT code", "energy_above_hull_meV_per_atom": 8, "magnetic_order": "none"}, "notes_on_the_results": {"notes": ["Within 1.5 eV of the Fermi level the density of states, per eV and atom and averaged over about 0.1 eV, is highest (1.23) at −0.90 eV. It stays above half of that from −2.93 to −0.38 eV, which reaches beyond those 1.5 eV. Unaveraged, it is under 0.002, as in a gap or a very light band, from about +0.37 to +1.37 eV.", "The remaining notes are on the crystal's structure and ground state.", "The ground state's Fermi level lies about 0.4 eV below a gap of about 1.0 eV, with 4 holes between them for every 28 atoms."]}, "run_times": {"this_property": ["Our DFT code, r²SCAN single point with density of states (28 atoms, 5×5×5 k-mesh, 8×8×8 k-mesh for the density of states): 2.0 min on 16 vCPUs (AMD EPYC)."]}}